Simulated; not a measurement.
{"material": "amorphous SiO₂/largely crystalline HfO₂ with an oxide layer of 75% W and 25% Ge", "family": "dipole layers between amorphous silica and largely crystalline hafnia", "design": {"dopant": "W", "codopant": "Ge", "share": 25}, "added_cations_1e14_per_cm2": {"Ge": 1.81, "W": 5.44}, "method": "Learned potentials made this structure. NEP89 quenched the two films, and PET-MAD relaxed them, and then, with every mass set to 25 u, melted the middle of the stack at 5000 K, held it at 3200 K for 4.5 ps, cooled it to 1400 K in 9 ps and then to 100 K, and relaxed it. r²SCAN at 500 eV (PAW, Γ point, dipole correction) then relaxed it for up to 12 steps, towards 0.12 eV/Å. Atoms tagged 0 stayed where the potentials put them, and those tagged 2 moved as one body. The undoped stacks' and crystalline oxides' values were calculated beforehand in the DFT code, with the same PAW files. A threshold shift is the vacuum step of a blank, which is the same stack with a layer of HfO₂, less this stack's.", "check_against_measurements": "This method missed its check: for six elements, differences between mean shifts were 0.32 V off, where 0.25 was allowed and predicting no change gives 0.44. That supports a large change's direction, and not its size. The other quantities are unchecked. No measured shift was compared for Ge. No measured shift was compared for W.", "limits": "There is no silicon channel, gate metal or fixed charge, and the layer was put at the interface by hand. The potentials have no explicit long-range electrostatics. PET-MAD's energies favour large dipoles more than r²SCAN's do, so it probably exaggerates differences between layers. The slab's free faces can set its gap. The melt's height is fixed by an assumed volume for each oxide, which the added thickness mostly repeats.", "note": "This is one small glass. Its step scatters from glass to glass by 0.6 to 1.2 V, depending on the layer, so only the mean of many is a prediction. A state's shares are as the DFT code divides it among the atoms, and another division would give other shares.", "zero_of_the_shifts": "The blank only adds HfO₂ to HfO₂, which should shift nothing, yet its vacuum step lies 0.26 ± 0.05 V from that of the stack with no layer, for an unknown cause. So the zero of these shifts is unsure by about that much, and those from the blank were mostly more negative than the measured ones.", "threshold_shift_of_all_cells_V": {"mean": -0.291, "standard_error": 0.09, "cells": 120, "mean_from_the_stack_with_no_layer": -0.028}, "r2SCAN": {"vacuum_step_hafnia_less_silica_eV": -1.915, "slab_gap_eV": 2.943, "highest_filled_state_shares": {"Si": 0.0, "O": 0.97, "Hf": 0.01, "Ge": 0.0, "W": 0.02}, "lowest_empty_state_shares": {"Si": 0.0, "O": 0.36, "Hf": 0.08, "Ge": 0.0, "W": 0.56}, "threshold_shift_V": 0.375, "largest_force_left_eV_per_angstrom": 0.203, "dopants": {"Ge": {"effective_coordination_number": 3.92, "oxygen_bond_angstrom": 1.74, "share_of_its_oxygens_on_Si": 0.43, "share_of_its_oxygens_on_Hf": 0.43}, "W": {"effective_coordination_number": 4.4, "oxygen_bond_angstrom": 1.836, "share_of_its_oxygens_on_Si": 0.04, "share_of_its_oxygens_on_Hf": 0.65}}, "Si_O_Si_bridges": 45, "oxygens_on_one_Si": 6, "O_O_bonds": 0}, "structure_from_the_learned_potentials": {"cell_angstrom": [10.5, 10.5, 31.0], "elements": "Si O Si O O O O Si Si Si O Si Si O O O O O Si O O O Si Si O O Si O O Si Si O Si O O O O O Si O O Si O O O O O Si Si O O O O Si Si O O O O O O Si Si O O O O Si O Si O O O Hf Hf O Hf Hf O Hf Hf O O O O O O O O O Hf Hf Hf O O O O O O O Hf Hf Hf Hf O O O O Hf O O O Hf O O Hf O O O O O Hf O O O O O Hf O O O O Hf O Hf Hf Hf Hf O O O O O Hf O O O Ge O O O W O O O O O O Ge O W W O O W W O O W O O O O O", "tags": "111110010000110110011101010101100001001110000101001011000001110010111011222111211211211111222111121211121212111112122212112122121112111112111221111111111111111111111111111111", "positions_angstrom": [[6.351, 6.906, 9.747], [0.498, 9.203, 14.882], [1.75, 4.433, 10.727], [0.348, 8.927, 12.134], [7.242, 0.424, 9.939], [4.228, 0.771, 6.145], [3.615, 0.023, 8.5], [10.093, 6.232, 10.218], [8.544, 1.323, 6.261], [1.654, 8.799, 6.766], [7.317, 7.693, 6.243], [6.32, 3.353, 6.298], [7.676, 4.613, 11.006], [7.256, 3.347, 10.101], [10.498, 6.438, 8.687], [6.696, 5.903, 10.963], [9.089, 5.004, 10.384], [3.289, 8.769, 6.596], [4.272, 9.977, 7.115], [6.64, 8.417, 10.15], [1.129, 0.917, 12.802], [6.895, 5.846, 17.571], [1.027, 1.058, 5.977], [5.893, 3.039, 9.313], [3.034, 5.487, 8.162], [5.044, 1.995, 10.191], [7.544, 6.204, 6.885], [9.377, 7.6, 10.648], [8.376, 9.32, 8.126], [5.11, 1.352, 11.687], [7.243, 2.986, 13.483], [3.107, 3.1, 7.272], [0.102, 6.146, 7.107], [7.594, 2.522, 5.713], [7.888, 10.376, 5.846], [8.573, 2.412, 14.176], [9.104, 5.886, 6.578], [1.35, 9.315, 8.307], [2.061, 1.604, 11.657], [9.738, 10.265, 10.063], [0.865, 5.74, 11.088], [2.081, 4.222, 7.807], [1.308, 1.248, 7.582], [0.946, 4.78, 6.799], [2.177, 1.953, 5.198], [1.592, 3.146, 11.668], [8.712, 1.345, 7.906], [6.84, 9.746, 11.009], [7.343, 9.203, 6.846], [6.665, 4.953, 6.305], [6.288, 2.015, 12.581], [1.139, 9.95, 5.718], [5.486, 10.263, 11.689], [4.012, 5.508, 9.431], [8.544, 0.18, 9.03], [5.803, 9.532, 7.237], [6.145, 2.661, 7.776], [0.892, 7.412, 6.457], [7.179, 6.339, 8.464], [7.735, 4.183, 12.54], [1.417, 3.828, 9.236], [9.104, 1.686, 15.525], [2.012, 0.276, 8.694], [4.918, 3.121, 5.46], [3.259, 5.026, 10.775], [10.025, 1.533, 5.617], [1.867, 0.868, 10.201], [9.553, 9.1, 11.213], [5.148, 4.435, 9.158], [3.613, 2.255, 5.971], [4.745, 6.931, 9.505], [8.147, 9.496, 11.959], [1.967, 9.649, 23.953], [8.973, 7.978, 25.083], [0.234, 5.541, 23.474], [0.304, 6.377, 21.63], [9.048, 2.686, 22.868], [1.621, 1.583, 17.199], [8.982, 4.552, 23.98], [5.464, 2.507, 19.112], [5.353, 7.857, 21.346], [7.224, 6.733, 25.211], [7.3, 3.538, 19.358], [5.428, 1.776, 21.017], [5.471, 1.586, 24.657], [7.294, 8.655, 21.502], [0.287, 1.185, 18.726], [3.59, 1.501, 12.19], [4.904, 4.409, 19.742], [3.638, 8.964, 21.684], [3.714, 0.25, 24.49], [7.215, 0.25, 24.501], [5.47, 7.986, 25.076], [3.781, 6.25, 21.451], [3.706, 3.662, 22.437], [0.226, 1.69, 15.836], [2.069, 10.2, 16.933], [3.726, 9.172, 25.793], [9.926, 4.08, 18.897], [8.974, 1.582, 24.673], [1.88, 7.915, 21.291], [8.94, 2.44, 18.815], [0.849, 9.152, 18.271], [3.734, 5.544, 23.473], [5.527, 7.006, 19.429], [1.972, 1.586, 24.655], [6.863, 6.049, 21.541], [1.962, 7.079, 23.276], [7.036, 5.476, 19.615], [3.736, 1.11, 22.7], [1.023, 4.977, 16.902], [7.133, 1.009, 19.186], [1.972, 2.678, 22.897], [5.484, 4.558, 23.97], [1.951, 1.706, 21.049], [0.213, 0.248, 24.5], [5.464, 7.078, 23.27], [3.723, 6.731, 25.214], [4.044, 5.926, 17.662], [0.219, 9.168, 25.801], [9.625, 9.396, 17.363], [3.597, 0.438, 20.717], [7.213, 9.171, 25.801], [1.878, 9.874, 19.992], [1.983, 4.556, 23.971], [0.224, 6.727, 25.22], [7.227, 3.469, 22.517], [7.238, 5.542, 23.472], [0.243, 3.676, 22.424], [6.136, 6.956, 15.622], [8.769, 6.432, 19.724], [5.472, 9.651, 23.941], [2.44, 8.377, 15.664], [0.272, 9.117, 21.817], [0.148, 5.869, 18.558], [9.268, 7.775, 21.217], [5.396, 2.681, 22.89], [1.97, 7.981, 25.081], [3.726, 4.325, 14.605], [0.348, 7.74, 19.65], [0.172, 1.185, 22.75], [8.976, 7.075, 23.275], [8.967, 9.645, 23.955], [0.278, 0.526, 20.837], [2.928, 7.494, 19.514], [8.604, 0.176, 15.129], [6.212, 3.44, 14.66], [9.388, 9.258, 15.662], [4.165, 8.415, 16.675], [5.349, 2.969, 17.162], [2.782, 9.207, 13.846], [3.579, 5.779, 19.408], [5.551, 9.814, 20.383], [8.346, 5.016, 15.031], [1.343, 7.615, 17.215], [3.769, 1.397, 18.93], [9.367, 6.467, 17.126], [0.864, 4.196, 14.266], [1.251, 9.775, 13.333], [6.667, 8.651, 17.714], [7.241, 0.025, 20.746], [5.539, 7.425, 17.305], [2.004, 4.993, 19.399], [8.46, 2.226, 16.898], [7.998, 6.358, 15.982], [1.988, 4.76, 15.394], [2.28, 6.518, 14.961], [8.923, 9.847, 20.259], [4.635, 2.966, 15.5], [9.133, 1.87, 20.852], [4.318, 1.371, 14.993], [8.547, 7.871, 15.018], [2.743, 3.088, 16.435], [7.332, 0.742, 22.476]]}, "structure_after_r2SCAN": {"cell_angstrom": [10.5, 10.5, 31.0], "elements": "Si O Si O O O O Si Si Si O Si Si O O O O O Si O O O Si Si O O Si O O Si Si O Si O O O O O Si O O Si O O O O O Si Si O O O O Si Si O O O O O O Si Si O O O O Si O Si O O O Hf Hf O Hf Hf O Hf Hf O O O O O O O O O Hf Hf Hf O O O O O O O Hf Hf Hf Hf O O O O Hf O O O Hf O O Hf O O O O O Hf O O O O O Hf O O O O Hf O Hf Hf Hf Hf O O O O O Hf O O O Ge O O O W O O O O O O Ge O W W O O W W O O W O O O O O", "tags": "111110010000110110011101010101100001001110000101001011000001110010111011222111211211211111222111121211121212111112122212112122121112111112111221111111111111111111111111111111", "positions_angstrom": [[6.327, 6.948, 9.711], [0.035, 9.498, 15.016], [1.766, 4.447, 10.72], [0.235, 8.983, 12.27], [7.236, 0.453, 9.925], [4.228, 0.771, 6.145], [3.615, 0.023, 8.5], [10.084, 6.24, 10.231], [8.544, 1.323, 6.261], [1.654, 8.799, 6.766], [7.317, 7.693, 6.243], [6.32, 3.353, 6.298], [7.591, 4.673, 11.074], [7.238, 3.405, 10.133], [10.498, 6.438, 8.687], [6.648, 5.98, 10.952], [9.059, 5.051, 10.562], [3.289, 8.769, 6.596], [4.272, 9.977, 7.115], [6.62, 8.462, 10.091], [1.009, 1.003, 12.802], [6.149, 6.393, 17.828], [1.027, 1.058, 5.977], [5.896, 3.058, 9.318], [3.034, 5.487, 8.162], [5.028, 2.037, 10.215], [7.544, 6.204, 6.885], [9.412, 7.632, 10.651], [8.376, 9.32, 8.126], [5.048, 1.357, 11.696], [6.856, 3.145, 13.607], [3.107, 3.1, 7.272], [0.102, 6.146, 7.107], [7.594, 2.522, 5.713], [7.888, 10.376, 5.846], [8.137, 2.87, 14.534], [9.104, 5.886, 6.578], [1.35, 9.315, 8.307], [2.003, 1.612, 11.659], [9.723, 10.276, 10.086], [0.886, 5.76, 11.061], [2.081, 4.222, 7.807], [1.308, 1.248, 7.582], [0.946, 4.78, 6.799], [2.177, 1.953, 5.198], [1.603, 3.177, 11.684], [8.712, 1.345, 7.906], [6.805, 9.773, 10.978], [7.343, 9.203, 6.846], [6.665, 4.953, 6.305], [6.174, 2.008, 12.662], [1.139, 9.95, 5.718], [5.453, 10.278, 11.663], [4.017, 5.521, 9.419], [8.544, 0.18, 9.03], [5.803, 9.532, 7.237], [6.145, 2.661, 7.776], [0.892, 7.412, 6.457], [7.179, 6.339, 8.464], [7.399, 4.282, 12.618], [1.426, 3.826, 9.239], [8.625, 2.003, 15.805], [2.012, 0.276, 8.694], [4.918, 3.121, 5.46], [3.278, 5.032, 10.769], [10.025, 1.533, 5.617], [1.835, 0.874, 10.202], [9.514, 9.12, 11.24], [5.154, 4.454, 9.138], [3.613, 2.255, 5.971], [4.725, 6.958, 9.459], [8.087, 9.498, 11.953], [1.188, 9.986, 24.198], [8.194, 8.315, 25.328], [-0.545, 5.878, 23.72], [-0.461, 6.683, 21.878], [8.254, 3.018, 23.142], [1.122, 1.889, 17.625], [8.204, 4.889, 24.225], [4.706, 2.911, 19.292], [4.613, 8.291, 21.648], [6.445, 7.07, 25.456], [6.58, 3.899, 19.494], [4.442, 2.314, 21.191], [4.692, 1.923, 24.902], [6.609, 9.018, 21.739], [-0.435, 1.474, 19.016], [3.524, 1.456, 12.202], [4.215, 4.824, 19.889], [2.871, 9.354, 21.945], [2.935, 0.587, 24.735], [6.436, 0.587, 24.746], [4.692, 8.323, 25.321], [3.044, 6.643, 21.689], [2.912, 4.021, 22.706], [-0.3, 2.052, 16.221], [1.352, 10.481, 17.27], [2.947, 9.509, 26.038], [9.272, 4.332, 19.15], [8.195, 1.919, 24.918], [1.136, 8.258, 21.525], [8.229, 2.731, 19.04], [0.049, 9.467, 18.51], [2.955, 5.882, 23.718], [4.815, 7.435, 19.746], [1.194, 1.923, 24.9], [6.2, 6.409, 21.778], [1.183, 7.416, 23.521], [6.291, 5.829, 19.836], [2.97, 1.456, 22.956], [0.442, 5.234, 17.162], [6.314, 1.373, 19.476], [1.188, 3.019, 23.153], [4.705, 4.895, 24.215], [1.186, 2.039, 21.313], [-0.566, 0.585, 24.745], [4.685, 7.415, 23.516], [2.944, 7.068, 25.459], [3.364, 6.422, 17.903], [-0.56, 9.505, 26.046], [8.903, 9.641, 17.448], [2.856, 0.829, 20.959], [6.434, 9.508, 26.046], [1.115, 10.198, 20.257], [1.204, 4.893, 24.216], [-0.555, 7.064, 25.465], [6.448, 3.813, 22.752], [6.46, 5.879, 23.718], [-0.557, 3.994, 22.666], [5.559, 7.789, 15.997], [8.061, 6.714, 19.897], [4.693, 9.988, 24.186], [1.858, 8.646, 16.042], [-0.503, 9.416, 22.065], [-0.564, 6.139, 18.733], [8.527, 8.028, 21.421], [4.606, 3.027, 23.119], [1.191, 8.318, 25.326], [3.156, 4.53, 14.799], [-0.362, 8.012, 19.879], [-0.619, 1.521, 22.992], [8.197, 7.412, 23.52], [8.188, 9.982, 24.2], [-0.455, 0.817, 21.095], [2.222, 7.923, 19.748], [8.18, 0.537, 15.198], [5.59, 3.442, 14.616], [8.894, 9.578, 15.72], [3.493, 8.955, 17.189], [4.762, 3.181, 17.287], [2.416, 9.361, 14.244], [2.876, 6.222, 19.617], [4.85, 10.267, 20.781], [7.142, 5.476, 15.127], [0.564, 7.918, 17.444], [2.914, 1.796, 19.085], [8.64, 6.523, 17.231], [0.314, 4.576, 14.486], [0.986, 9.923, 13.5], [5.986, 9.265, 18.288], [6.648, 0.365, 20.975], [4.934, 8.036, 17.739], [1.313, 5.406, 19.639], [7.829, 2.4, 17.153], [7.24, 6.812, 16.151], [1.44, 5.008, 15.673], [1.859, 6.768, 15.373], [8.249, 10.1, 20.369], [4.064, 3.14, 15.607], [8.245, 2.023, 21.097], [3.573, 1.558, 15.2], [8.058, 8.155, 15.134], [2.176, 3.354, 16.662], [6.49, 1.114, 22.704]]}, "run_times": ["melt and quench of 2 cells with the learned potential PET-MAD, 64 runs (174 atoms): 2,269 to 6,109 s each on 4 vCPUs (AMD EPYC, Intel Xeon).", "r²SCAN relaxation, 127 runs (174 atoms): 127 to 1,361 s each on 16 vCPUs (AMD EPYC, Intel Xeon).", "HSE06 single point, 4 runs (174 atoms): 421 to 807 s each on 16 vCPUs (AMD EPYC, Intel Xeon)."]}